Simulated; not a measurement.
{"material": "amorphous Ta₅₆Ge₃₃Ti₁₁ oxide", "family": "optical oxide films and glasses", "design": {"base": "Ta", "second": "Ge", "second_percent": 33, "third": "Ti", "third_percent": 11, "fourth": null, "fourth_percent": 0}, "nominal_atomic_percent": {"Ge": 10.06, "O": 69.51, "Ta": 17.07, "Ti": 3.35}, "method": "One cell of this glass, which learned potentials quenched from the melt and DFT then relaxed. One cell's values scatter about the glass's. Springs kept the hot anions from pairing. So fast a quench leaves more disorder than a real glass has, and the composition may really crystallise or unmix. VASP then calculated the cells in r²SCAN+rVV10 at one k-point, without spin. A cell counts as relaxed if no force is over 0.15 eV/Å. A learned potential proposes how the ions follow a strain or a field, and directions in which it slides are pinned. That can leave one cell's modulus a fifth too high. The moduli are Voigt's averages, an upper bound. Neighbours are counted within 1.32 times the cation's usual distance to its three nearest anions, and their means are over the cations. The mean bond length averages each kind of bond's median. The formation energy is from the elements' crystals and molecules, whose runs had their own cutoff and k-meshes, with no correction. The electrons' responses are plain r²SCAN's. The spectrum is of independent electrons on a finer mesh, with the empty bands raised by HSE06's shift. Tauc's line is fitted where α is 30,000 to 200,000 per cm, and no gap is given where it ends well below the cells' lowest transitions. The index is at 633 nm, from ε∞ in a finite field, with that spectrum's dispersion.", "check_against_measurements": {"summary": "Against measurements on dense films and bulk glasses of oxides and oxynitrides, this method's mean error, and its root-mean-square error in a change, were: density 1% low and 5% (45 cases); Young's modulus 18% low and 21% (29 cases); index 1% high and 3% (34 cases); dielectric constant κ 3% low and 37% (76 cases); Tauc gap 13% low and 23% (31 cases, and 1 with no value). Over amorphous materials of all sorts, they were 1% high and 2% for 50 bond lengths, and 1% high and 13% for 53 coordination numbers. No formation energy or thermal conductivity was compared.", "properties": {"density": {"bar": "met", "least_change_taken_as_resolved": "12%"}, "Young's modulus": {"bar": "missed, with an error in a change of 21% (23% among films), against a bar of 11% and 64% for predicting no change", "least_change_taken_as_resolved": "26%"}, "refractive index": {"bar": "missed, with an error in a change of 4.1% among films, against a bar of 3.5% and 19% for predicting no change", "least_change_taken_as_resolved": "7%"}, "dielectric constant κ": {"bar": "missed, with an error in a change of 37% (45% among films), against a bar of 15% and 90% for predicting no change", "least_change_taken_as_resolved": "57%"}, "Tauc gap": {"bar": "missed, with an error in a change of 23%, against a bar of 9% and 39% for predicting no change", "least_change_taken_as_resolved": "26%"}, "mean bond length": {"bar": "missed, with an error in a change of 2.7% among films, against a bar of 2% and 22% for predicting no change", "least_change_taken_as_resolved": "4%"}, "mean coordination number": {"bar": "missed, with an error in a change of 13% (15% among films), against a bar of 10% and 69% for predicting no change", "least_change_taken_as_resolved": "17%"}}}, "atoms_in_the_cell": {"Ge": 10, "O": 68, "Ta": 16, "Ti": 4}, "density_g_per_cm3": 5.736, "youngs_modulus_gpa": 81.143, "mean_coordination": 5.033, "mean_bond_length_angstrom": 1.883, "formation_energy_ev_per_atom": -2.66, "static_dielectric_constant": 13.17, "refractive_index": 1.961, "tauc_gap_ev": 4.789, "bulk_modulus_gpa": 65.311, "shear_modulus_gpa": 31.379, "electronic_dielectric_constant": 3.707, "hse06_gap_between_levels_at_gamma_ev": 4.854, "failures": [], "structure_from_the_learned_potential": {"cubic_cell_side_angstrom": 11.233, "positions_angstrom": {"Ge": [[9.19, 5.536, 8.637], [1.15, 3.549, 6.148], [5.929, 1.07, 0.412], [7.921, 10.633, 6.534], [3.324, 0.302, 7.503], [4.891, 7.693, 3.758], [0.134, 11.217, 6.971], [5.289, 2.24, 8.78], [6.24, 6.647, 8.952], [9.397, 4.769, 0.578]], "O": [[5.967, 2.679, 7.255], [11.198, 7.13, 3.686], [5.78, 5.57, 7.64], [4.425, 0.287, 0.54], [3.819, 4.469, 0.424], [2.88, 9.433, 0.117], [1.317, 5.885, 10.275], [4.148, 10.472, 8.67], [8.335, 8.905, 6.357], [5.931, 4.382, 4.927], [6.699, 10.811, 5.298], [5.544, 8.188, 8.593], [8.895, 9.569, 9.615], [1.486, 4.816, 2.173], [3.764, 6.419, 3.594], [10.018, 5.238, 10.221], [4.037, 0.128, 5.917], [1.66, 4.142, 7.713], [8.505, 8.626, 1.289], [10.688, 9.674, 7.437], [7.377, 11.207, 0.38], [11.071, 1.469, 7.891], [1.445, 10.293, 2.489], [10.245, 9.652, 3.215], [8.598, 7.452, 3.678], [10.019, 4.12, 3.566], [0.48, 11.174, 5.259], [6.211, 10.601, 2.67], [9.945, 0.609, 10.341], [7.186, 10.806, 8.101], [6.03, 7.402, 5.076], [5.938, 2.602, 1.224], [3.663, 1.787, 8.389], [0.278, 8.088, 1.071], [3.578, 0.382, 3.019], [8.058, 4.218, 8.177], [7.667, 4.705, 0.412], [9.978, 3.14, 0.811], [5.919, 7.898, 2.335], [1.307, 1.684, 3.269], [10.752, 2.874, 5.797], [5.62, 6.222, 10.534], [6.162, 1.097, 9.854], [8.226, 2.952, 5.975], [3.047, 7.753, 9.529], [1.75, 10.924, 7.664], [7.622, 2.984, 3.329], [5.515, 4.981, 2.154], [5.74, 9.14, 11.11], [0.386, 8.512, 9.78], [0.755, 3.018, 10.269], [2.433, 2.466, 5.633], [1.098, 4.886, 4.984], [10.238, 6.804, 7.988], [7.959, 6.791, 9.069], [10.412, 4.122, 8.1], [5.214, 1.781, 4.154], [10.661, 0.695, 1.669], [4.301, 9.265, 4.157], [1.632, 0.891, 0.327], [8.457, 1.747, 8.813], [3.639, 3.519, 3.106], [9.644, 1.102, 3.899], [9.259, 0.51, 6.524], [8.141, 5.739, 6.059], [10.035, 5.921, 1.734], [2.841, 6.894, 1.102], [5.498, 3.592, 9.828]], "Ta": [[8.154, 0.045, 9.715], [6.768, 4.299, 6.649], [0.018, 0.077, 3.421], [4.332, 9.049, 9.787], [5.826, 3.382, 3.32], [5.758, 4.553, 0.188], [10.114, 8.039, 2.303], [7.864, 7.404, 5.316], [11.025, 1.668, 0.151], [9.495, 2.504, 7.456], [2.69, 10.961, 1.274], [6.766, 9.3, 1.431], [1.649, 7.59, 10.925], [0.178, 5.311, 3.411], [5.08, 11.021, 4.323], [3.328, 5.314, 2.021]], "Ti": [[2.912, 2.016, 3.909], [0.695, 4.444, 9.266], [9.2, 2.713, 4.347], [10.212, 8.533, 8.701]]}}, "structure_relaxed_by_dft": {"cubic_cell_side_angstrom": 11.237, "positions_angstrom": {"Ge": [[9.201, 5.551, 8.651], [1.146, 3.53, 6.148], [5.944, 1.056, 0.436], [7.944, 10.644, 6.532], [3.312, 0.325, 7.491], [4.893, 7.696, 3.766], [0.104, 0.03, 6.973], [5.308, 2.225, 8.783], [6.227, 6.649, 8.959], [9.399, 4.768, 0.582]], "O": [[5.985, 2.661, 7.254], [11.212, 7.132, 3.692], [5.777, 5.555, 7.654], [4.43, 0.283, 0.538], [3.817, 4.452, 0.426], [2.883, 9.428, 0.12], [1.312, 5.896, 10.274], [4.141, 10.487, 8.653], [8.352, 8.915, 6.352], [5.919, 4.386, 4.93], [6.729, 10.823, 5.284], [5.55, 8.2, 8.595], [8.896, 9.561, 9.626], [1.48, 4.797, 2.166], [3.767, 6.416, 3.599], [10.024, 5.26, 10.24], [4.053, 0.132, 5.918], [1.666, 4.133, 7.711], [8.514, 8.608, 1.287], [10.675, 9.716, 7.457], [7.398, 11.205, 0.395], [11.072, 1.51, 7.922], [1.443, 10.299, 2.489], [10.247, 9.655, 3.213], [8.61, 7.446, 3.676], [10.03, 4.1, 3.564], [0.464, 11.192, 5.256], [6.206, 10.602, 2.666], [9.948, 0.602, 10.34], [7.196, 10.81, 8.098], [6.043, 7.419, 5.079], [5.929, 2.599, 1.239], [3.667, 1.805, 8.395], [0.284, 8.082, 1.071], [3.577, 0.384, 3.023], [8.083, 4.205, 8.179], [7.668, 4.705, 0.419], [9.972, 3.132, 0.81], [5.91, 7.899, 2.33], [1.298, 1.699, 3.252], [10.742, 2.875, 5.81], [5.597, 6.226, 10.544], [6.17, 1.081, 9.873], [8.222, 2.959, 5.981], [3.054, 7.754, 9.529], [1.735, 10.957, 7.642], [7.626, 2.998, 3.333], [5.508, 4.988, 2.153], [5.749, 9.148, 11.109], [0.398, 8.537, 9.787], [0.763, 3.023, 10.28], [2.416, 2.418, 5.642], [1.11, 4.865, 4.977], [10.217, 6.841, 7.98], [7.946, 6.77, 9.11], [10.431, 4.152, 8.117], [5.222, 1.776, 4.142], [10.662, 0.683, 1.657], [4.3, 9.277, 4.147], [1.638, 0.887, 0.324], [8.45, 1.742, 8.816], [3.643, 3.522, 3.12], [9.638, 1.097, 3.885], [9.283, 0.537, 6.523], [8.136, 5.734, 6.076], [10.038, 5.916, 1.75], [2.845, 6.892, 1.102], [5.531, 3.58, 9.832]], "Ta": [[8.159, 0.041, 9.724], [6.773, 4.295, 6.645], [0.012, 0.072, 3.414], [4.33, 9.067, 9.782], [5.823, 3.386, 3.318], [5.759, 4.552, 0.187], [10.121, 8.029, 2.307], [7.879, 7.406, 5.321], [11.031, 1.666, 0.144], [9.486, 2.542, 7.475], [2.695, 10.964, 1.277], [6.778, 9.298, 1.426], [1.66, 7.603, 10.929], [0.178, 5.309, 3.407], [5.098, 11.027, 4.326], [3.323, 5.308, 2.026]], "Ti": [[2.9, 2.013, 3.9], [0.722, 4.445, 9.271], [9.194, 2.708, 4.348], [10.224, 8.559, 8.711]]}}, "run_times": ["melt and quench on the learned potential PET-MAD-S 1.6 (with VASP's single points, to correct its pressure), 6 runs (98 to 102 atoms): 4,391 to 10,381 s each on 4 vCPUs (Intel Xeon).", "r²SCAN+rVV10 relaxation in VASP, 6 runs (98 to 102 atoms): 926 to 2,606 s each on 16 vCPUs (AMD EPYC, Intel Xeon).", "r²SCAN response to a field in VASP, 4 runs (98 to 102 atoms): 1,847 to 2,733 s each on 16 vCPUs (AMD EPYC, Intel Xeon).", "r²SCAN+rVV10 force constants in VASP, 4 runs (98 to 102 atoms): 596 to 1,988 s each on 16 vCPUs (AMD EPYC, Intel Xeon).", "r²SCAN+rVV10 elastic constants in VASP, 6 runs (98 to 102 atoms): 1,687 to 3,033 s each on 16 vCPUs (AMD EPYC, Intel Xeon).", "HSE06 levels in VASP, 4 runs (98 to 102 atoms): 312 to 352 s each on 16 vCPUs (AMD EPYC, Intel Xeon).", "r²SCAN optical spectrum in VASP, 4 runs (98 to 102 atoms): 500 to 802 s each on 16 vCPUs (AMD EPYC).", "r²SCAN response to a field in VASP (again, by damped steps, as the Born charges had missed their sum rule), 2 runs (98 to 102 atoms): 2,469 to 2,492 s each on 16 vCPUs (Intel Xeon)."]}